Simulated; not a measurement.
{"formula": "CaGaTaO5", "space_group": "C2/c", "property": "band gap", "method": {"name": "HSE06, without phonons or spin–orbit coupling, but for the values that name the coupling", "program": "dft"}, "notes": ["HSE06's band edges were sought on its k-mesh, at points where the ground state's bands lie at or near their edges, and where its own levels pointed to a narrower gap. So a place that symmetry doesn't fix is usually taken from those bands, and is only rough.", "The change that spin–orbit coupling makes to the gap is from HSE06 made self-consistent with it.", "Coordinates of k are in the reciprocal axes of the conventional cell."], "values": {"band_gap_eV": 5.31, "gap_type": "indirect", "valence_top_at": "near k = (0.28, 0.03, −0.2)", "conduction_bottom_at": "Γ", "least_direct_gap_eV": 5.35, "least_direct_gap_at": "Γ", "band_gap_with_spin_orbit_eV": 5.28, "least_direct_gap_with_spin_orbit_eV": 5.32}, "structure": {"cell": {"a": 6.757, "b": 9.067, "c": 7.418, "beta": 114.16}, "sites": [["Ca", "4e", 0, 0.3301, 0.25], ["Ga", "4e", 0, 0.6839, 0.25], ["Ta", "4a", 0, 0, 0], ["O", "4e", 0, 0.0715, 0.25], ["O", "8f", 0.1056, 0.2021, 0.6054], ["O", "8f", 0.1934, 0.4467, 0.9189]], "relaxed_in": "r²SCAN", "starting_structure": "a calculated one from the Alexandria database"}, "ground_state": {"method": "r²SCAN", "program": "dft", "energy_above_hull_meV_per_atom": 6, "band_gap_eV": 4.22, "band_gap_with_spin_orbit_eV": 4.18, "magnetic_order": "none"}, "notes_on_the_results": {"notes": ["At their nearest, the two edges' k-points lie 0.27 Å⁻¹ apart."], "on_the_method": {"known_error": "In our tests on 35 oxides of early transition metals to which it gave over 4 eV, HSE06's gap was always wider than the measured one, mostly an edge of absorption, by 1.0 eV on average."}}, "run_times": {"this_property": ["HSE06 single point with band energies, 2 runs (16 atoms): 19 s (3×3×3 k-mesh, bands at 1 k-point) and 21 s (30 k-points, bands at 5 k-points) on 16 vCPUs (AMD EPYC).", "HSE06+SOC single point with band energies (16 atoms, 3×3×3 k-mesh, bands at 1 k-point): 2.4 min on 16 vCPUs (AMD EPYC).", "Together these used 49 vCPU-minutes."]}}